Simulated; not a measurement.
{"formula": "YPd2Ag", "space_group": "Fm-3m", "property": "plasma frequency and Fermi velocity", "method": {"name": "r²SCAN", "program": "The DFT code and BoltzTraP2 26.3.1", "known_error": "In our tests on 28 metals, its plasma frequencies missed the measured ones by 13% in the median and were mostly too high, most of all in the magnets Fe and FeSn, at 1.7 and 2.6 times the measured."}, "notes": ["BoltzTraP2 interpolated the bands from 624 irreducible k-points. The sums over the Fermi surface are at 300 K, without spin–orbit coupling. The plasma frequency is Drude's, unscreened. All electrons are taken to have one mean free path λ, which isn't calculated. Correlations that make electrons heavier are left out."], "values": {"plasma_frequency_eV": 6.11, "rms_fermi_velocity_1e5_m_per_s": 7.35, "resistivity_times_mean_free_path_1e-16_ohm_m2": 10.0}, "structure": {"cell": {"a": 6.654}, "sites": [["Y", "4a", 0, 0, 0], ["Pd", "8c", 0.25, 0.25, 0.25], ["Ag", "4b", 0.5, 0.5, 0.5]], "relaxed_in": "r²SCAN", "starting_structure": "a calculated one from the Alexandria database"}, "ground_state": {"method": "r²SCAN", "program": "dft", "energy_above_hull_meV_per_atom": 88, "magnetic_order": "none"}, "notes_on_the_results": {"notes": ["On their own k-mesh, these sums have 0.49 states per eV and atom at the Fermi level."]}, "run_times": {"this_property": ["r²SCAN single point with band energies, 7 runs (4 atoms, 9×9×9 k-mesh): from 4 s (bands at 45 k-points) to 23 s (bands at 320 k-points) on 4 vCPUs (Intel Xeon), summing to 90 s.", "BoltzTraP2, band interpolation and Boltzmann transport, 4 runs (4 atoms, 3 bands): from 11 s (104 irreducible k-points) to 13 s (45 irreducible k-points) on 4 vCPUs (AMD EPYC), summing to 48 s.", "Together these used 9.2 vCPU-minutes."]}}